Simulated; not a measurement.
{"formula": "C14H13N3O2S", "space_group": "P-1", "property": "effective masses", "method": {"name": "r²SCAN+rVV10 without spin–orbit coupling or phonons, as the bare bands' conductivity masses, averaged over each edge's carriers at 300 K", "program": "The DFT code and BoltzTraP2 26.3.1"}, "notes": ["A carrier's mass is the harmonic mean over directions.", "The distance to the next band is the least at one k-point, among the states within 0.1 eV of the edge.", "A density-of-states mass gives the effective density of states at 300 K, and can lie under the conductivity mass where a band isn't parabolic.", "Values are capped at 50 mₑ. A heavier mass is only rough, and the interpolation's noise can make it far too light.", "Coordinates of k are in the reciprocal axes of the conventional cell.", "The remaining notes are on the crystal's structure and ground state.", "In a crystal of molecules, the gap in r²SCAN+rVV10 was typically 35 to 45% narrower than by G₀W₀ in our tests."], "structure": {"cell": {"a": 7.351, "b": 9.475, "c": 10.411, "alpha": 113.67, "beta": 91.67, "gamma": 108.18}, "sites": [["C", "2i", 0.0259, 0.2581, 0.3623], ["C", "2i", 0.0525, 0.2906, 0.1354], ["C", "2i", 0.0473, 0.8172, 0.7976], ["C", "2i", 0.2091, 0.5205, 0.0802], ["C", "2i", 0.2705, 0.3843, 0.8673], ["C", "2i", 0.2809, 0.9383, 0.3621], ["C", "2i", 0.3092, 0.2559, 0.7527], ["C", "2i", 0.3332, 0.5557, 0.9086], ["C", "2i", 0.3559, 0.5686, 0.6762], ["C", "2i", 0.4028, 0.1009, 0.1875], ["C", "2i", 0.412, 0.644, 0.8249], ["C", "2i", 0.4191, 0.6553, 0.597], ["C", "2i", 0.4595, 0.1791, 0.336], ["C", "2i", 0.4676, 0.1898, 0.109], ["H", "2i", 0.0062, 0.6295, 0.5814], ["H", "2i", 0.0287, 0.9357, 0.8526], ["H", "2i", 0.0467, 0.8298, 0.5964], ["H", "2i", 0.1826, 0.2881, 0.3847], ["H", "2i", 0.1414, 0.9213, 0.3064], ["H", "2i", 0.2038, 0.8416, 0.8167], ["H", "2i", 0.2591, 0.9067, 0.4514], ["H", "2i", 0.2563, 0.4423, 0.6232], ["H", "2i", 0.3102, -0.0277, 0.1335], ["H", "2i", 0.3524, 0.8634, 0.2879], ["H", "2i", 0.4012, 0.2986, 0.684], ["H", "2i", 0.3752, 0.5975, 0.4822], ["H", "2i", 0.4237, 0.1302, -0.0059], ["O", "2i", 0.2525, 0.1107, 0.7303], ["O", "2i", 0.4037, 0.1078, 0.4242], ["N", "2i", 0.0971, 0.2371, 0.0092], ["N", "2i", 0.1858, 0.3667, 0.9803], ["N", "2i", 0.2956, 0.6378, 0.0409], ["S", "2i", 0.1202, 0.5072, 0.227]], "relaxed_in": "r²SCAN+rVV10", "starting_structure": "a measured one from the Crystallography Open Database"}, "values": {"electron_mass_mₑ": 19, "electron_masses_by_direction_mₑ": {"at 14° from [110]": 12, "at 16° from [1−10]": 20, "at 17° from the normal to the ab plane": "over 50"}, "electron_density_of_states_mass_mₑ": 9.9, "effective_density_of_conduction_states_at_300_K_per_cm3": 7.8e+20, "conduction_bottom_at": "zone-boundary point k = (0, 0.5, −0.5)", "distance_to_the_next_conduction_band_eV": 0.08, "hole_mass_mₑ": 11, "hole_masses_by_direction_mₑ": {"along b": 4.0, "at 21° from [10−1]": "over 50", "at 13° from the normal to the bc plane": "over 50"}, "hole_density_of_states_mass_mₑ": 11, "effective_density_of_valence_states_at_300_K_per_cm3": 9.5e+20, "valence_top_at": "zone-boundary point k = (0, 0.5, 0)", "distance_to_the_next_valence_band_eV": 0.0}, "ground_state": {"method": "r²SCAN+rVV10", "program": "dft", "energy_above_hull_meV_per_atom": 267, "magnetic_order": "none"}, "notes_on_the_results": {"notes": ["Electrons, whose edge lies at the zone-boundary point k = (0, 0.5, −0.5): 11.7 mₑ at 14° from [110], 19.8 at 16° from [1−10] and 55 at 17° from the normal to the ab plane, with a harmonic mean of 19.5. Their density-of-states mass, with all bands and valleys, is 9.86 mₑ. At the edge's own wavevector, the next band lies 0.22 eV higher. Among the states within 0.1 eV of the edge, that vertical distance falls to about 0.08 eV.", "Holes, whose edge lies at the zone-boundary point k = (0, 0.5, 0): 3.96 mₑ along b, 77 at 21° from [10−1] and 240 at 13° from the normal to the bc plane, with a harmonic mean of 11.1. Their density-of-states mass, with all bands and valleys, is 11.3 mₑ. At the edge's own wavevector, the next band lies 0.08 eV lower. Among the states within 0.1 eV of the edge, that vertical distance falls to zero.", "The remaining notes are on the crystal's structure and ground state.", "Its volume ends 7% smaller than in the measured structure from which it began. The calculation leaves out thermal and zero-point expansion."], "on_the_method": {"known_error": "We have no test on crystals of molecules or on bands as narrow as its electrons' and holes', whose masses depend strongly on the functional, and whose real carriers often hop as small polarons."}}, "run_times": {"this_property": ["r²SCAN+rVV10 single point with band energies, 4 runs (66 atoms, 18 k-points): from 15 s (bands at 50 k-points) to 49 s (bands at 320 k-points) on 16 vCPUs (AMD EPYC), summing to 2.6 min.", "BoltzTraP2, band interpolation and Boltzmann transport (66 atoms, 4 bands, 310 irreducible k-points): 2 s on 4 vCPUs (Intel Xeon).", "Together these used 41 vCPU-minutes."]}}